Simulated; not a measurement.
{"formula": "Cr2Ni9Pd", "space_group": "P4/mmm", "property": "Bader charges", "method": {"name": "r²SCAN, with Bader's analysis of the density", "program": "our DFT code", "known_error": "In our tests on over 100 crystals, our DFT code's and VASP's mean charges of an element differed by 0.01 e in the median, and by about 0.3 e at most, in perchlorates, where our DFT code's match a calculation with all the electrons."}, "notes": ["Sites are numbered by element in the order of the structure's list, and are given only where an element's atoms differ by 0.05 e or more.", "A Bader charge is not an oxidation state: in a salt it's usually smaller, and in an alloy it also counts how the atoms share the space.", "Our own script averages the atoms' charges, and gives any maximum of the density on a bond between two like atoms of a non-metal or metalloid to those atoms.", "Electrons between the atoms, as in an electride, count as an atom's unless the density has a maximum there.", "The remaining notes are on the crystal's structure and ground state.", "r²SCAN puts the magnetic metals Cr, Fe and Co too low in energy beside many of their compounds, so one that has been made can seem unstable, most of all where that element is among its competing phases.", "r²SCAN can give a metal moments that are too large, or that the real one lacks, and can choose the wrong order."], "caution": "The crystal's structure or ground state is in some doubt; see the notes after the results.", "values": {"mean_charges_e": {"Cr": 0.84, "Ni": -0.14, "Pd": -0.39}, "charges_of_unlike_sites_e": {"Ni1": 0.13, "Ni2": -0.29, "Ni3": -0.26, "Ni4": -0.08}, "mean_basin_volumes_Å3": {"Cr": 9.8, "Ni": 11.3, "Pd": 14.5}}, "structure": {"cell": {"a": 3.562, "c": 10.704}, "sites": [["Cr", "2g", 0, 0, 0.3352], ["Ni", "1c", 0.5, 0.5, 0], ["Ni", "2e", 0, 0.5, 0.5], ["Ni", "2h", 0.5, 0.5, 0.3362], ["Ni", "4i", 0, 0.5, 0.172], ["Pd", "1a", 0, 0, 0]], "relaxed_in": "r²SCAN", "starting_structure": "a calculated one from the Alexandria database"}, "ground_state": {"method": "r²SCAN", "program": "our DFT code", "energy_above_hull_meV_per_atom": 65, "magnetic_order": "ferrimagnetic", "kind_of_order_is_decided_in_this_method": false}, "notes_on_the_results": {"notes": ["The remaining notes are on the crystal's structure and ground state.", "The magnetic order is undecided, since the lowest states are too close to rank with confidence.", "In its magnetic order, a distortion shifts atoms by up to 0.04 Å, which is averaged out in the structure that is given."]}, "run_times": {"this_property": ["Our DFT code, r²SCAN single point with Bader charges (24 atoms, 384 k-points, spin-polarised): 4.1 min on 16 vCPUs (Intel Xeon)."]}}